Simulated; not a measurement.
{"title": "The residual resistivity of Rh (fcc) with Si on sites of Rh, 2.9 for each 100 of all its sites", "composition, at.%": {"Rh": 97.1, "Si": 2.9}, "the perfect crystal": "Rh (fcc), Fm-3m (225)", "series": ["The residual resistivity of Rh (fcc) with Si on sites of Rh", "The residual resistivity of Rh (fcc) with defects, about 3 for each 100 of all the crystal's sites", "The residual resistivity of metals with Si on sites of the host, about 3 for each 100 of all the crystal's sites"], "method": "The Kubo–Greenwood formula, summed by our own script on the levels and velocities of plane-wave PAW DFT in VASP 6.6.1, in r²SCAN, PBEsol and LDA, all on structures that PBEsol relaxed at 400 eV on 2×2×2 k-points. Each method has one self-consistent run on each cell, on 8 other inequivalent k-points, at 400 eV, with a Gaussian smearing of 0.1 eV and the PBE PAW datasets Si and Rh. The runs have no spin, and no moments were tried. A periodic cell conducts perfectly by itself, so each one's conductivity, as a mean over directions, was summed with an added scattering rate η of 0.1 to 0.5 eV (a Lorentzian's half width), and fitted to 1/(ρ + aη) + cη. The result is the cells' mean ρ, and the extrapolation is our own. The atoms are at rest, so it leaves out phonons, as well as grain boundaries, surfaces, spin–orbit coupling and localisation beyond the cell.", "structures found by": "Three supercells of different shapes each had 208 Rh sites. In each, 6 random Rh atoms were replaced by Si. Each cell was shaken and relaxed on the learned potential PET-MAD, and PBEsol then relaxed its atoms and its cell. The disorder is frozen in, and wasn't annealed. We didn't calculate whether the crystal would hold so much, or would hold it in this form, so a real film may instead have other defects, clusters or a second phase.", "our tests": "We compared about 680 of our results with about 3 defects for each 100 sites, in PBEsol, with the dilute limit by another method and program, which they needn't match exactly. In hosts with ample carriers, about 530 defects with no spin gave a median of 0.99 times that limit, with four fifths between 0.78 and 1.22 times, and all between 0.3 and 2.5. Another 70 weak scatterers, whose limit is under 5 µΩ·cm, gave 0.8 to 2.3 times, and 34 that were run with spin 0.2 to 1.9. In semimetals and other hosts with few carriers, 46 gave 0.1 to 3.3 times. That leaves out the cases that we call unresolved and ten whose guests lay in another place, and no larger amount was compared. The functionals share these errors, so their spread is no bound on them.", "lab check": "This method narrowly passed its lab check on crystals. r²SCAN (or PBEsol, for three with moments) was off by a factor of 1.32 on average, where our limit for passing is 1.35, against the measured residual resistivities of 21 crystals with 2 to 26% of vacancies or solutes. It gave 0.6 to 1.3 times the measured value, but 3.5 times for one nitride whose perfect crystal is unstable. It put in the right order all ten pairs that differ only in amount, and whose measured values differ by over 20%. None had interstitials or exchanged atoms, and none was of NiAl, TiN, Ru, Mo, Rh or Ir.", "results": {"r²SCAN": {"the residual resistivity, in µΩ·cm": 10.1, "the same from each cell alone, µΩ·cm": [9.7, 9.9, 10.7], "the same from η of 0.2 to 0.6 eV, µΩ·cm": 10.7, "the same for the perfect crystal, which should give zero, µΩ·cm": 0.3, "states at the Fermi level, per eV and atom": 1.1, "the perfect crystal's states there": 1.1}, "PBEsol": {"the residual resistivity, in µΩ·cm": 10.4, "the same from each cell alone, µΩ·cm": [9.8, 10.5, 10.8], "the same from η of 0.2 to 0.6 eV, µΩ·cm": 11.0, "the same for the perfect crystal, which should give zero, µΩ·cm": 0.3, "states at the Fermi level, per eV and atom": 1.2, "the perfect crystal's states there": 1.2}, "LDA": {"the residual resistivity, in µΩ·cm": 10.3, "the same from each cell alone, µΩ·cm": [9.8, 10.4, 10.8], "the same from η of 0.2 to 0.6 eV, µΩ·cm": 11.0, "the same for the perfect crystal, which should give zero, µΩ·cm": 0.3, "states at the Fermi level, per eV and atom": 1.2, "the perfect crystal's states there": 1.2}}, "the methods' range, as % of their mean": 3, "the resistivity over the number of defects for each 100 of all the sites, µΩ·cm": {"r²SCAN": 3.5, "PBEsol": 3.6, "LDA": 3.6}, "each element's rough share of the states at the Fermi level within the atoms' spheres, in r²SCAN, %": {"Rh": 100, "Si": 0}, "the relaxed cells, in PBEsol": {"density, g/cm³": 12.5, "the perfect crystal's density, g/cm³": 12.7, "swelling over the perfect crystal with as many sites, % by volume (unsure by 0.5 points or more)": -0.3, "the largest principal strain of any cell against the perfect crystal, at equal volumes, % (unsure by up to 2 points)": 0.2, "rms move of the atoms from their sites, Å": 0.03, "shortest and typical distance from an atom of the first element to the nearest of the second, Å": {"Si–Si": [2.89, 4.17], "Si–Rh": [2.49, 2.6], "Rh–Rh": [2.58, 2.65]}}, "the first cell": {"vectors, Å": [[3.767, -9.436, 9.433], [3.764, -7.555, -11.325], [13.178, 5.663, 0.004]], "atoms, Å": [["Si", 15.06, 0.0, -3.78], ["Si", 11.29, -7.56, 7.56], ["Si", 3.77, -1.95, -2.05], ["Si", 11.28, 1.9, 1.89], ["Si", 3.77, 0.24, 0.0], ["Si", 3.76, -1.95, 2.03], ["Rh", 16.97, -3.79, -9.45], ["Rh", 16.94, -5.68, -7.57], ["Rh", 16.94, -7.56, -5.67], ["Rh", 15.06, -11.33, -3.78], ["Rh", 16.94, -9.45, -3.78], ["Rh", 18.83, -7.57, -3.77], ["Rh", 15.07, -13.21, -1.91], ["Rh", 16.95, -11.34, -1.89], ["Rh", 18.84, -9.46, -1.89], ["Rh", 11.29, -5.67, -9.43], ["Rh", 13.18, -3.8, -9.44], ["Rh", 15.07, -1.91, -9.44], ["Rh", 9.4, -9.44, -7.56], ["Rh", 11.29, -7.55, -7.55], ["Rh", 13.19, -5.67, -7.57], ["Rh", 15.08, -3.81, -7.59], ["Rh", 9.41, -11.33, -5.67], ["Rh", 11.3, -9.44, -5.66], ["Rh", 13.17, -7.55, -5.67], ["Rh", 15.06, -5.67, -5.67], ["Rh", 16.93, -3.78, -5.66], ["Rh", 9.41, -13.21, -3.78], ["Rh", 11.29, -11.33, -3.78], ["Rh", 13.17, -9.44, -3.78], ["Rh", 15.06, -7.56, -3.78], ["Rh", 16.94, -5.67, -3.78], ["Rh", 9.41, -15.1, -1.89], ["Rh", 11.3, -13.21, -1.89], ["Rh", 13.18, -11.33, -1.89], ["Rh", 15.06, -9.44, -1.89], ["Rh", 16.95, -7.56, -1.89], ["Rh", 15.06, -11.32, 0.0], ["Rh", 16.95, -9.45, 0.0], ["Rh", 18.83, -7.56, 0.01], ["Rh", 5.69, -7.56, -9.45], ["Rh", 7.52, -5.66, -9.42], ["Rh", 9.42, -3.77, -9.43], ["Rh", 5.65, -9.44, -7.56], ["Rh", 7.53, -7.56, -7.55], ["Rh", 9.41, -5.66, -7.55], ["Rh", 11.3, -3.77, -7.55], ["Rh", 13.18, -1.9, -7.54], ["Rh", 15.06, -0.01, -7.55], ["Rh", 5.65, -11.34, -5.66], ["Rh", 7.53, -9.44, -5.66], ["Rh", 9.41, -7.55, -5.66], ["Rh", 11.29, -5.66, -5.66], ["Rh", 13.19, -3.77, -5.68], ["Rh", 15.07, -1.87, -5.64], ["Rh", 7.52, -11.32, -3.79], ["Rh", 9.42, -9.45, -3.78], ["Rh", 11.3, -7.55, -3.77], ["Rh", 13.18, -5.66, -3.78], ["Rh", 15.07, -3.78, -3.78], ["Rh", 7.52, -13.2, -1.89], ["Rh", 9.41, -11.33, -1.89], ["Rh", 11.29, -9.43, -1.88], ["Rh", 13.18, -7.55, -1.89], ["Rh", 15.06, -5.67, -1.89], ["Rh", 16.95, -3.78, -1.89], ["Rh", 7.54, -15.11, 0.0], ["Rh", 9.41, -13.21, 0.0], ["Rh", 11.29, -11.33, 0.0], ["Rh", 13.18, -9.44, 0.0], ["Rh", 15.06, -7.55, 0.0], ["Rh", 16.95, -5.67, 0.0], ["Rh", 13.17, -11.32, 1.89], ["Rh", 15.06, -9.44, 1.88], ["Rh", 16.94, -7.56, 1.89], ["Rh", 3.77, -7.56, -7.55], ["Rh", 5.66, -5.67, -7.56], ["Rh", 7.53, -3.76, -7.53], ["Rh", 5.64, -7.56, -5.67], ["Rh", 7.52, -5.66, -5.65], ["Rh", 9.41, -3.78, -5.66], ["Rh", 11.29, -1.89, -5.65], ["Rh", 13.19, -0.01, -5.64], ["Rh", 5.65, -9.45, -3.78], ["Rh", 7.53, -7.55, -3.78], ["Rh", 9.42, -5.66, -3.77], ["Rh", 11.29, -3.78, -3.77], ["Rh", 13.2, -1.88, -3.78], ["Rh", 5.65, -11.34, -1.89], ["Rh", 7.53, -9.44, -1.89], ["Rh", 9.41, -7.55, -1.89], ["Rh", 11.3, -5.66, -1.89], ["Rh", 13.18, -3.77, -1.89], ["Rh", 15.05, -1.89, -1.9], ["Rh", 7.53, -11.33, 0.0], ["Rh", 9.42, -9.44, 0.0], ["Rh", 11.29, -7.54, 0.0], ["Rh", 13.18, -5.66, 0.0], ["Rh", 15.06, -3.79, 0.0], ["Rh", 7.53, -13.22, 1.89], ["Rh", 9.41, -11.33, 1.89], ["Rh", 11.29, -9.43, 1.89], ["Rh", 13.18, -7.55, 1.89], ["Rh", 15.07, -5.66, 1.89], ["Rh", 16.94, -3.77, 1.89], ["Rh", 13.18, -9.43, 3.78], ["Rh", 15.07, -7.56, 3.77], ["Rh", 16.94, -5.67, 3.77], ["Rh", 3.76, -5.68, -5.67], ["Rh", 5.64, -3.78, -5.66], ["Rh", 7.53, -1.9, -5.67], ["Rh", 3.75, -7.54, -3.77], ["Rh", 5.64, -5.66, -3.77], ["Rh", 7.52, -3.77, -3.77], ["Rh", 9.4, -1.89, -3.77], ["Rh", 11.29, 0.0, -3.76], ["Rh", 13.2, 1.86, -3.76], ["Rh", 5.65, -7.56, -1.89], ["Rh", 7.53, -5.67, -1.89], ["Rh", 9.4, -3.77, -1.88], ["Rh", 11.3, -1.89, -1.89], ["Rh", 13.19, -0.01, -1.9], ["Rh", 5.65, -9.44, 0.0], ["Rh", 7.54, -7.56, 0.0], ["Rh", 9.4, -5.65, 0.0], ["Rh", 11.29, -3.77, 0.0], ["Rh", 13.17, -1.9, 0.0], ["Rh", 15.04, -0.02, 0.0], ["Rh", 5.65, -11.33, 1.89], ["Rh", 7.53, -9.44, 1.89], ["Rh", 9.41, -7.54, 1.89], ["Rh", 11.3, -5.66, 1.89], ["Rh", 13.18, -3.78, 1.89], ["Rh", 15.06, -1.9, 1.89], ["Rh", 7.53, -11.33, 3.78], ["Rh", 9.41, -9.44, 3.78], ["Rh", 11.3, -7.55, 3.77], ["Rh", 13.19, -5.67, 3.79], ["Rh", 15.07, -3.78, 3.79], ["Rh", 13.17, -7.55, 5.68], ["Rh", 15.07, -5.66, 5.68], ["Rh", 16.95, -3.78, 5.66], ["Rh", 15.06, 1.86, -5.64], ["Rh", 3.75, -3.81, -3.78], ["Rh", 5.64, -1.89, -3.76], ["Rh", 7.52, 0.01, -3.77], ["Rh", 3.74, -5.69, -1.92], ["Rh", 5.62, -3.75, -1.87], ["Rh", 7.5, -1.89, -1.87], ["Rh", 9.38, 0.01, -1.88], ["Rh", 11.31, 1.88, -1.88], ["Rh", 13.2, 3.77, -1.86], ["Rh", 3.77, -7.56, -0.01], ["Rh", 5.67, -5.68, 0.0], ["Rh", 7.51, -3.76, 0.0], ["Rh", 9.4, -1.87, 0.0], ["Rh", 11.29, 0.03, 0.03], ["Rh", 13.18, 1.9, 0.02], ["Rh", 5.66, -7.56, 1.89], ["Rh", 7.53, -5.66, 1.88], ["Rh", 9.41, -3.76, 1.88], ["Rh", 11.3, -1.89, 1.89], ["Rh", 13.16, 0.01, 1.89], ["Rh", 5.65, -9.45, 3.78], ["Rh", 7.53, -7.54, 3.77], ["Rh", 9.41, -5.66, 3.77], ["Rh", 11.3, -3.77, 3.77], ["Rh", 13.18, -1.89, 3.78], ["Rh", 15.06, 0.0, 3.78], ["Rh", 5.66, -11.34, 5.67], ["Rh", 7.54, -9.45, 5.67], ["Rh", 9.43, -7.54, 5.67], ["Rh", 11.3, -5.68, 5.68], ["Rh", 13.19, -3.79, 5.66], ["Rh", 15.06, -1.89, 5.66], ["Rh", 13.16, -5.68, 7.55], ["Rh", 15.08, -3.77, 7.55], ["Rh", 1.9, -3.77, -1.87], ["Rh", 5.66, 0.02, -1.9], ["Rh", 3.76, -3.92, -0.01], ["Rh", 5.24, -1.76, -0.01], ["Rh", 7.49, -0.01, -0.01], ["Rh", 9.39, 1.88, -0.01], ["Rh", 11.31, 3.74, 0.02], ["Rh", 3.77, -5.69, 1.89], ["Rh", 5.61, -3.74, 1.86], ["Rh", 7.49, -1.89, 1.87], ["Rh", 9.43, 0.02, 1.88], ["Rh", 3.77, -7.55, 3.77], ["Rh", 5.65, -5.65, 3.77], ["Rh", 7.52, -3.77, 3.76], ["Rh", 9.4, -1.88, 3.77], ["Rh", 11.29, 0.02, 3.76], ["Rh", 5.66, -7.55, 5.66], ["Rh", 7.53, -5.65, 5.65], ["Rh", 9.41, -3.78, 5.66], ["Rh", 11.29, -1.9, 5.66], ["Rh", 5.67, -9.44, 7.54], ["Rh", 7.54, -7.55, 7.55], ["Rh", 9.43, -5.67, 7.54], ["Rh", 2.28, -1.78, -0.01], ["Rh", 5.67, 1.9, -0.01], ["Rh", 1.91, -3.75, 1.86], ["Rh", 5.62, 0.01, 1.88], ["Rh", 3.76, -3.78, 3.78], ["Rh", 3.77, -5.67, 5.67], ["Rh", 3.77, -7.55, 7.55], ["Rh", 0.04, -0.03, 0.0]]}, "run_times": ["relaxations with the learned potential PET-MAD, and not DFT, 4 runs (208 atoms): 39 to 43 s each on 4 vCPUs (AMD EPYC).", "PBEsol relaxation, in VASP, 4 runs (208 atoms): 1,520 to 4,095 s each on 32 vCPUs (AMD EPYC, Intel Xeon).", "r²SCAN single point with optical matrix elements, in VASP, 6 runs (208 atoms): 2,583 to 6,438 s each on 32 vCPUs (AMD EPYC).", "PBEsol single point with optical matrix elements, in VASP, 6 runs (208 atoms): 1,540 to 5,874 s each on 32 vCPUs (AMD EPYC, Intel Xeon).", "LDA single point with optical matrix elements, in VASP, 6 runs (208 atoms): 1,987 to 4,787 s each on 32 vCPUs (AMD EPYC)."]}